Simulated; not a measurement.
{"formula": "Cu2CdSnTe3S", "space_group": "Cm", "property": "point defect", "of": {"defect": "N on S's site"}, "method": {"name": "r²SCAN+rVV10 supercell at one k-point, searched from several starting structures in PBEsol, corrected for its size, and set against HSE06's band edges", "program": "VASP 6.6.1, with our DFT code for the band edges and the permittivity, and pydefect 0.10.1 for the correction", "known_error": "Twenty-four acceptors' levels were 0.26 eV from measured ones on average, and mostly too deep; formation energies were 0.5 eV off for Schottky and Frenkel pairs, nearly all in halides, and a like calculation of neutral oxygen vacancies was 0.8 eV off."}, "notes": ["N₂ is taken as no richer than at 1000 K and 1 bar, and all else is at 0 K.", "Only the nearest neighbours are listed, so longer bonds may be left out.", "The remaining notes are on the crystal's structure and ground state.", "The ground state's two gaps alone don't show whether spin–orbit coupling has inverted the bands.", "r²SCAN+rVV10 puts Cu's and Ag's filled d levels too high, so such a compound's gap is typically 0.6 to 1.1 eV too narrow, and can close."], "caution": "Some of these results are doubtful; see the notes after them.", "values": {"host_band_gap_eV": 0.73, "stable_charges": [0, -1], "transition_levels": [{"charges": "0/-1", "above_valence_band_eV": 0.03, "below_conduction_band_eV": 0.69, "kind": "shallow acceptor"}], "formation_energy_with_fermi_level_at_valence_band_top_eV": {"0": 2.96, "-1": 2.99}, "formation_energy_with_fermi_level_in_mid_gap_eV": 2.63, "growth_for_these_energies": {"favours_the_defect": "most", "chemical_potentials_from_elements_at_0_K_eV": {"N": -1.03, "S": -0.79}, "in_equilibrium_with": ["the phases into which the crystal would decompose, in its place", "elemental Cu", "N₂ gas at 1000 K and 1 bar", "solid SnTe from the Materials Project", "solid Cu₃SnS₄ from Alexandria", "solid Cu₅Sn₂Te₇ from the Materials Project"]}}, "structure": {"cell": {"a": 8.544, "b": 8.569, "c": 7.3, "beta": 125.2}, "sites": [["Cu", "4b", 0, 0.2241, 0], ["Cd", "2a", 0.4687, 0, 0.4588], ["Sn", "2a", 0.0053, 0, 0.4693], ["Te", "2a", 0.6062, 0, 0.1873], ["Te", "4b", 0.1336, 0.25, 0.763], ["S", "2a", 0.101, 0, 0.2046]], "relaxed_in": "r²SCAN+rVV10", "starting_structure": "a calculated one from the Open Quantum Materials Database"}, "ground_state": {"method": "r²SCAN+rVV10", "program": "our DFT code", "energy_above_hull_meV_per_atom": 32, "magnetic_order": "none"}, "notes_on_the_results": {"notes": ["Charges from +1 to −1 were calculated, in a supercell of 48 atoms whose images lie 11.3 Å apart. There, at one mean-value k-point, away from Γ, VASP relaxed ten defect structures with PBEsol, and then, with r²SCAN+rVV10, the best at each charge that the defect held. A relaxation stops, often at its first step in the second functional, once it is predicted to gain under 4 meV more in the first or 8 meV in the second, and that gain is counted. One that runs out of steps may have up to 50 meV left. The size correction (after Kumagai and Oba) uses a static permittivity of 12.5 to 14.3 by axis, from our DFT code's perturbation theory with r²SCAN. That functional gives this crystal a direct gap of only 0.22 eV, so the permittivity is a rough one, from a coarse k-mesh that avoids the points of high symmetry.", "Aligned by the mean electrostatic potential, HSE06's valence-band top lies 0.44 eV below r²SCAN+rVV10's, and its conduction-band bottom 0.11 eV above r²SCAN+rVV10's, whose gap is 0.18 eV with the supercell's settings. These values leave out spin–orbit coupling, which narrows the ground state's gap by 0.08 eV. Unless it is said below, a deep level stays put while those edges move, so its depth changes by that edge's shift.", "The level (0/−1) is shallow: no deeper state of its hole was found by a search that began in PBEsol, and a hydrogen-like model with a calculated band mass of 0.45 free-electron masses binds it by roughly 0.033 eV.", "At a charge of −1, it has 2 Cu at 1.94 Å, 1 Sn at 2.06 Å and 1 Cd at 2.21 Å, where S had 2 Cu at 2.28 Å, 1 Sn at 2.49 Å and 1 Cd at 2.57 Å.", "These energies put the crystal 32 meV per atom above its competing phases of other formulas, so it is taken as level with them, which narrows the chemical potentials' range or fixes them.", "With the Fermi level at the valence-band top, the formation energy is 6.16 eV at a charge of +1. By these runs that charge is never stable, and in a larger cell the defect may not keep it."]}, "run_times": {"this_property": ["Our DFT code, r²SCAN single point, 2 runs (8 atoms): 8 s (45 k-points) and 16 s (180 k-points) on 4 vCPUs (AMD EPYC).", "Our DFT code, r²SCAN single point with band energies (8 atoms, 5×5×5 k-mesh, bands at 172 k-points): 20 s on 16 vCPUs (AMD EPYC).", "Our DFT code, r²SCAN single point with band energies, 2 runs (8 atoms, 5×5×5 k-mesh): 13 s (bands at 10 k-points) and 15 s (bands at 15 k-points) on 4 vCPUs (AMD EPYC).", "Our DFT code, HSE06 single point with band energies, 2 runs (8 atoms, 75 k-points): 96 s (bands at 5 k-points) and 2.2 min (bands at 3 k-points) on 16 vCPUs.", "Our DFT code, HSE06 single point (8 atoms, 75 k-points): 1.9 min on 16 vCPUs (Intel Xeon).", "Our DFT code, r²SCAN single point with band energies (8 atoms, 100 k-points, bands at 4 k-points): 23 s on 4 vCPUs (Intel Xeon 6975P-C).", "Our DFT code, r²SCAN DFPT permittivity and Born charges with their ground state (8 atoms, 45 k-points): 7.6 min on 4 vCPUs (AMD EPYC 9R45).", "Our DFT code, r²SCAN DFPT Γ-point phonons with their ground state (8 atoms, 45 k-points): 41 min on 4 vCPUs (Intel Xeon 6975P-C).", "pydefect, finite-size charge corrections, 9 runs: 2 to 3 s each on 4 vCPUs (AMD EPYC), summing to 22 s.", "Its runs, timed or not, include those on the perfect crystal, and any on an element, but not those behind its hull of competing phases."]}}